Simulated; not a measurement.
{"formula": "Cs2SbCl7", "space_group": "Fm-3m", "property": "effective masses", "method": {"name": "r²SCAN+rVV10 without spin–orbit coupling or phonons, as the bare bands' conductivity masses, averaged over each edge's carriers at 300 K", "program": "The DFT code and BoltzTraP2 26.3.1", "known_error": "In our tests against HSE06 with spin–orbit coupling, r²SCAN's mean masses were 8% off for the electrons of 12 semiconductors and 13% off for the holes of nine, which were mostly too light."}, "notes": ["The distance to the next band is the least at one k-point, among the states within 0.1 eV of the edge.", "Spin–orbit coupling on its heavy atoms can change the masses markedly.", "Spin–orbit coupling splits a degenerate valence top, and in our tests on nine cubic crystals made the holes' density-of-states mass 1.8 times lighter."], "caution": "The crystal's structure or ground state is in some doubt; see the notes after the results.", "structure": {"cell": {"a": 10.851}, "sites": [["Cs", "8c", 0.25, 0.25, 0.25], ["Sb", "4a", 0, 0, 0], ["Cl", "4b", 0.5, 0.5, 0.5], ["Cl", "24e", 0.2241, 0, 0]], "relaxed_in": "r²SCAN+rVV10", "starting_structure": "a calculated one from the Alexandria database"}, "values": {"electron_mass_mₑ": 0.33, "electron_density_of_states_mass_mₑ": 0.32, "effective_density_of_conduction_states_at_300_K_per_cm3": 4.6e+18, "conduction_bottom_at": "Γ", "distance_to_the_next_conduction_band_eV": 3.75, "hole_mass_mₑ": 1.2, "hole_density_of_states_mass_mₑ": 9.4, "effective_density_of_valence_states_at_300_K_per_cm3": 7.2e+20, "valence_top_at": "L", "distance_to_the_next_valence_band_eV": 0.0}, "ground_state": {"method": "r²SCAN+rVV10", "program": "dft", "energy_above_hull_meV_per_atom": 76, "magnetic_order": "none"}, "notes_on_the_results": {"notes": ["Two bands meet at the valence top, to within 5 meV.", "The remaining notes are on the crystal's structure and ground state.", "At its size, the gap in r²SCAN+rVV10 is typically 20 to 40% too narrow, by our tests, and can be under half the real one."]}, "run_times": {"this_property": ["r²SCAN+rVV10 single point with band energies, 2 runs (10 atoms, 4×4×4 k-mesh): 6 s (bands at 16 k-points) and 7 s (bands at 1 k-point) on 4 vCPUs (Intel Xeon).", "r²SCAN+rVV10 single point with band energies, 5 runs (10 atoms, 4×4×4 k-mesh): from 6 s (bands at 96 k-points) to 16 s (bands at 320 k-points) on 16 vCPUs (Intel Xeon), summing to 53 s.", "BoltzTraP2, band interpolation and Boltzmann transport (10 atoms, 4 bands, 413 irreducible k-points): 14 s on 4 vCPUs (Intel Xeon).", "Together these used 16 vCPU-minutes."]}}